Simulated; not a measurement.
{"formula": "MgTi2O2(PO4)2", "space_group": "Fdd2", "property": "spin–orbit splittings at the band edges", "method": {"name": "r²SCAN with spin–orbit coupling", "program": "dft", "known_error": "In our tests on 11 semiconductors with no atom heavier than tellurium, r²SCAN's split-off energies were typically 5% under the measured ones (in Carrier and Wei, arXiv:cond-mat/0403409), while its gaps are usually too narrow, and its spin splittings have had only one test against measurement (Sakano et al., arXiv:1205.3005)."}, "notes": ["The bands, and so the gap, were made self-consistent with spin–orbit coupling, with no atom moved.", "Coordinates of k are in the reciprocal axes of the conventional cell.", "The remaining notes are on the crystal's structure and ground state.", "In a wide-gap oxide of Ti, V, Nb, Ta, Mo or W, the gap in r²SCAN is typically 0 to 15% below the measured edge of absorption, by our tests."], "caution": "The crystal's structure or ground state is in some doubt; see the notes after the results.", "structure": {"cell": {"a": 10.992, "b": 17.492, "c": 7.373}, "sites": [["Mg", "8a", 0, 0, 0], ["Ti", "16b", 0.1217, 0.1588, 0.5878], ["P", "16b", 0.0113, 0.188, 0.0008], ["O", "16b", 0.0105, 0.1019, 0.4744], ["O", "16b", 0.0191, 0.3863, 0.6044], ["O", "16b", 0.0278, 0.166, 0.8011], ["O", "16b", 0.1052, 0.2583, 0.4963], ["O", "16b", 0.1151, 0.2325, 0.0789]], "relaxed_in": "r²SCAN", "starting_structure": "a calculated one from the Alexandria database"}, "values": {"r²SCAN_gap_without_the_coupling_eV": 3.45, "r²SCAN_gap_with_the_coupling_eV": 3.44, "valence_top_at": "near k = (0.53, 0.03, 0.51)", "conduction_bottom_at": "near k = (0.53, 0.03, 0.51)", "valence_spin_splitting_meV": 0, "valence_spin_splitting_coefficient_α_eV_Å": "under 0.05", "conduction_spin_splitting_meV": 0, "conduction_spin_splitting_coefficient_α_eV_Å": "under 0.05"}, "measured": ["Measured on MgTi2(PO5)2 (P21/c): band gap 3.37 eV (powder, diffuse reflectance)."], "ground_state": {"method": "r²SCAN", "program": "dft", "energy_above_hull_meV_per_atom": 91, "magnetic_order": "none"}, "notes_on_the_results": {"notes": ["Without the coupling, neither edge is a threefold level that lies clear of the other bands, so no split-off energy is given.", "Spins at the valence edge: the band's two branches lie within 1 meV of each other. Near the zone-boundary point k = (0.5, 0.5, 0.5) they have no splitting that is linear in k, or one with a coefficient under 0.05 eV Å.", "Spins at the conduction edge: the band's two branches lie within 1 meV of each other. Near the zone-boundary point k = (0.5, 0.5, 0.5) they have no splitting that is linear in k, or one with a coefficient under 0.05 eV Å. The fit gives about 0.008, which is too small to be resolved here.", "The remaining notes are on the crystal's structure and ground state.", "The crystal lies 91 meV per atom above another structure of this formula, one from the Materials Project in space group P2_1/c."]}, "run_times": {"this_property": ["r²SCAN+SOC single point with band energies (30 atoms, 32 k-points, with a search for the band edges over many further k-points): 81 s on 16 vCPUs (AMD EPYC)."]}}